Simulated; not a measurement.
{"formula": "C14H12N6O6Zn", "space_group": "P2_1/c", "property": "band gap", "method": {"name": "HSE06, without phonons or spin–orbit coupling, but for the values that name the coupling", "program": "dft", "known_error": ""}, "notes": ["HSE06's band edges were sought on its k-mesh, at points where the ground state's bands lie at or near their edges, and where its own levels pointed to a narrower gap. So a place that symmetry doesn't fix is usually taken from those bands, and is only rough.", "Coordinates of k are in the reciprocal axes of the conventional cell."], "values": {"band_gap_eV": 3.23, "gap_type": "indirect, but nearly direct", "valence_top_at": "zone-boundary point k = (0, 0.5, 0.5)", "conduction_bottom_at": "zone-boundary point k = (0.5, 0.5, −0.5)", "least_direct_gap_eV": 3.25, "least_direct_gap_at": "near k = (0, 0.43, 0)", "band_gap_with_spin_orbit_eV": 3.23}, "structure": {"cell": {"a": 12.736, "b": 5.283, "c": 10.57, "beta": 99.91}, "sites": [["Zn", "2a", 0, 0, 0], ["C", "4e", 0.1856, 0.2447, 0.9446], ["C", "4e", 0.1915, 0.7046, 0.157], ["C", "4e", 0.2259, 0.0465, 0.036], ["C", "4e", 0.3001, 0.6635, 0.2004], ["C", "4e", 0.3354, 0.0223, 0.0777], ["C", "4e", 0.3731, 0.6753, 0.6608], ["C", "4e", 0.4061, 0.2102, 0.0369], ["O", "4e", -0.0066, 0.2404, 0.654], ["O", "4e", 0.0828, 0.2352, 0.4062], ["O", "4e", 0.4972, 0.7251, 0.4183], ["N", "4e", 0.155, 0.6093, 0.5769], ["N", "4e", 0.251, 0.1001, 0.4007], ["N", "4e", 0.3574, 0.1252, 0.447], ["H", "4e", 0.0313, 0.2385, 0.7431], ["H", "4e", 0.0398, 0.574, 0.8663], ["H", "4e", 0.1322, 0.5837, 0.1881], ["H", "4e", 0.3257, 0.509, 0.2658], ["H", "4e", 0.4041, -0.0205, 0.4233], ["H", "4e", 0.4578, 0.6974, 0.6938]], "relaxed_in": "r²SCAN+rVV10", "starting_structure": "a measured one from the Crystallography Open Database"}, "ground_state": {"method": "r²SCAN+rVV10", "program": "dft", "energy_above_hull_meV_per_atom": 199, "band_gap_eV": 2.37, "magnetic_order": "none"}, "notes_on_the_results": {"notes": ["At their nearest, the two edges' k-points lie 0.25 Å⁻¹ apart.", "Spin–orbit coupling doesn't change the gap in r²SCAN on this structure, and so is taken not to change HSE06's."]}, "run_times": {"this_property": ["HSE06 single point with band energies (78 atoms, 18 k-points, bands at 7 k-points): 48 s on 32 vCPUs (Intel Xeon).", "r²SCAN single point, 2 runs (78 atoms): 11 s (16 k-points) and 32 s (60 k-points) on 16 vCPUs (Intel Xeon).", "r²SCAN single point with band energies, 3 runs (78 atoms, 16 k-points): from 10 s (bands at 19 k-points) to 30 s (bands at 48 k-points) on 16 vCPUs, summing to 53 s.", "r²SCAN+SOC single point with band energies (78 atoms, 16 k-points, with a search for the band edges over many further k-points): 34 s on 16 vCPUs (Intel Xeon).", "Together these used 60 vCPU-minutes.", "Of these, the runs added for a study of the band edges with spin–orbit coupling (methods run: r²SCAN, r²SCAN+SOC) used 35 vCPU-minutes.", "A calculation may also rest on runs that weren't added for it."]}}